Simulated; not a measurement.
{"title": "SiH₂Cl₂(g) → SiHCl₂* + H*, at the two atoms of one dimer (bare Ge and bare Sn) on otherwise H-covered Ge(001)-2×1", "sort": "dissociative adsorption", "process": "epitaxy on Ge from the vapour, or its doping, pretreatment or contamination", "equation": "SiH₂Cl₂(g) → SiHCl₂* + H*", "surface": "H-covered Ge(001)-2×1: rows of dimers, eight to a cell. Each dangling bond bears H, except at the reacting site. The site is the two atoms of one dimer (Ge and Sn), which are bare. What it costs to uncover a site isn't counted. In the equation, * marks a group on the surface.", "molecules": ["dichlorosilane"], "series": [{"series": "dissociative adsorption, as the site's atoms change (reaction: SiH₂Cl₂(g) → SiHCl₂* + H*; crystal: Ge; face: (001)-2×1; cover of the other sites: H; site: the two atoms of one dimer)", "what_changes": "the site's atoms", "here": "at the two atoms of one dimer (bare Ge and bare Sn)"}, {"series": "dissociative adsorption, as the reaction changes (crystal: Ge; face: (001)-2×1; cover of the other sites: H; at the two atoms of one dimer (bare Ge and bare Sn))", "what_changes": "the reaction", "here": "SiH₂Cl₂(g) → SiHCl₂* + H*"}, {"series": "dissociative adsorption, as the cover of the other sites changes (reaction: SiH₂Cl₂(g) → SiHCl₂* + H*; crystal: Ge; face: (001)-2×1; at the two atoms of one dimer (bare Ge and bare Sn))", "what_changes": "the cover of the other sites", "here": "H"}], "method": {"slab": "The slab has 7 atomic layers, and was built at the bulk's r²SCAN+rVV10 lattice constants. Its lowest two layers are held, as is the underside's ending of H. The top's reconstruction and cover were chosen, and weren't tested against others. For this record DFT relaxed all but the 64 held atoms of the slab's 158 (SnGe₁₁₁H₄₆), in a periodic cell of 16.00 by 16.00 Å at 90° (2.56 nm²) that is 27.5 Å high.", "dft": "Plane-wave PAW DFT in our DFT code, with a cutoff of 510 eV (around which the plane waves fade out), the single k-point (0.25, 0.25), Gaussian smearing of 0.02 eV and a dipole correction. Each gas is one molecule in a box, at the same cutoff. Structures were converged on r²SCAN+rVV10's own forces, to 0.03 eV/Å unless a doubt says otherwise, by our optimiser, in which a learned potential only chooses the next point. Each energy is then a single point with a search for lower electronic states, magnetic ones included. The values in HSE06-D3(BJ), rev-vdW-DF2 and RPBE are such single points on r²SCAN+rVV10's structures, and not those methods' own minima or saddles. RPBE has no dispersion term, so can put a state that dispersion binds, as it does a large adsorbed molecule, far too high.", "search": "Paths were searched with the potential PET-MAD (PET-MAD-S 1.6, learned from r²SCAN without spin), with D3(BJ) added. From 2 choices of reacting atoms it relaxed 102 poses with the bonds half made, tried to climb from 19 of them to saddles, and drove the bonds from 26 other starts, and found 13 paths, repeats included. The choices were of these sorts: SiHCl₂ goes to the Ge atom and H to the Sn atom; SiHCl₂ goes to the Sn atom and H to the Ge atom. One of the lowest paths was then tried in DFT. Each saddle has a negative curvature in DFT, and was followed down on both sides. A lower path, or another reaction altogether, may exist. Any barrier between the gas and the path's start wasn't searched for in DFT.", "clusters": "A value “on a cluster” is the slab's in HSE06-D3(BJ), plus the named method's less HSE06-D3(BJ)'s on H18Cl2Ge11SiSn, which is cut from each structure around the reacting atoms, with H on its 14 cut bonds. A gas is its own cluster. Those runs are our DFT code's, all-electron and scalar-relativistic, with the functionals in x2c-TZVPPall with added diffuse functions, and with no counterpoise correction. Whatever the cluster leaves out, such as most of a molecule's binding by dispersion, stays the hybrid's. As a test of the cut, the change from r²SCAN+rVV10 to HSE06-D3(BJ) in the barrier differs by 0.01 eV between cluster and slab, or 3% of that value.", "zero_point_terms": "They are harmonic, from the vibrations of 11 atoms at and around the reacting bonds, with all the others held. Each is for r²SCAN+rVV10's own states, and needn't suit a method whose value is between others.", "warnings": "The optimiser's points go through the program's interface for dynamics, which can warn of a trajectory's energy whenever the search jumps to an unrelated structure. A real change of electronic state at a given structure shows against its single point, and is then listed as a doubt."}, "known_errors": ["This sort of step missed our check against measurements. Against 3 measured activation energies of hydrides' and HCl's sticking on Si(001) and Ge(001), with zero-point terms added and the lowest of our mechanisms for each, r²SCAN+rVV10 was off by 0.33 eV on average (98% of their mean size), and too low in each. On the same structures the error was 0.26 eV (77%) in HSE06-D3(BJ), 0.21 eV (62%) in rev-vdW-DF2, 0.19 eV (57%) in RPBE. An apparent activation energy of sticking is only a rough measure of the saddle's energy from the gas.", "In 94 random steps of this kind, a second search with two to four times the tries found a path more than 0.1 eV lower, or one with no barrier, in 6, where barriers averaged 1.0 eV. Six slower ones hadn't ended, and neither search can find a mechanism that wasn't among its routes.", "On our structures, mostly of non-metals, VASP's single points repeated 133 of r²SCAN+rVV10's barriers to 0.008 eV on average (1% of their mean size), and 159 reaction energies to 0.012 eV (1%). A finer k-mesh moved such values by under 0.01 eV on average (under 1%), and by 0.17 eV at most.", "Energies are electronic ones, extrapolated to no smearing, with no zero-point, thermal or entropy terms and no spin–orbit coupling. They hold for this slab and coverage, and the slab's size wasn't varied for this case."], "doubts": ["Some of these results are doubtful; see the notes after them."], "reacting_bonds": {"site_and_mechanism": "SiHCl₂ goes to the Sn atom and H to the Ge atom", "bonds_to_form": ["Si159–Sn12", "H162–Ge11"], "bonds_to_break": ["Si159–H162"]}, "outcome": "Two saddles were found on the path.", "values": [{"quantity": "barrier"}, {"quantity": "saddle's energy from the gas", "definition": "The energy of saddle 1 less that of the reactants apart. It's negative where the saddle lies below the gas's level. In RPBE, another of the path's saddles or minima gives a larger value, which is the one given.", "eV": {"r²SCAN+rVV10": 0.04, "HSE06-D3(BJ)": -0.07, "rev-vdW-DF2": 0.18, "RPBE": 0.8, "ωB97M-V on a cluster": 0.08}, "agreement": "The slab's 3 methods with dispersion disagree on the sign, and span 0.25 eV. RPBE, without dispersion, has the same sign as r²SCAN+rVV10.", "zero_point_term_to_add_eV": {"r²SCAN+rVV10": -0.05}}, {"quantity": "reverse barrier"}, {"quantity": "largest rise"}, {"quantity": "adsorption energy", "definition": "The energy of the adsorbed complex less that of the reactants apart. It's negative where the gas binds, before it reacts. Only places near the reacting sites were searched.", "eV": {"r²SCAN+rVV10": -0.44, "HSE06-D3(BJ)": -0.61, "rev-vdW-DF2": -0.41, "RPBE": 0.22, "ωB97M-V on a cluster": -0.59}, "agreement": "The slab's 3 methods with dispersion agree on the sign, and span 0.20 eV, or 45% of r²SCAN+rVV10's value. RPBE, without dispersion, has the opposite sign to r²SCAN+rVV10.", "zero_point_term_to_add_eV": {"r²SCAN+rVV10": 0.01}}, {"quantity": "reaction energy, with further reactions", "definition": "The energy of the path's end less that of the reactants apart. It's negative where the step releases energy. The product is the minimum in which this path ends, and may not be the lowest. It isn't that of the equation as written, since other bonds have changed too (in the path's end, Ge11–Si159, Sn12–H163 and Ge28–H163 formed, and Si159–H163 parted).", "eV": {"r²SCAN+rVV10": -0.56, "HSE06-D3(BJ)": -0.73, "rev-vdW-DF2": -0.34, "RPBE": 0.41, "ωB97M-V on a cluster": -0.63}, "agreement": "The slab's 3 methods with dispersion agree on the sign, and span 0.39 eV, or 70% of r²SCAN+rVV10's value. RPBE, without dispersion, has the opposite sign to r²SCAN+rVV10.", "zero_point_term_to_add_eV": {"r²SCAN+rVV10": -0.05}}, {"quantity": "reaction energy to the lowest product found", "definition": "The same equation's energy, to the lowest product of a separate search over sites and conformers, which a learned potential proposed and DFT relaxed. No path to that product was calculated. This case's series take this value. Its route or site, before it relaxed: SiHCl₂ goes to the Ge atom and H to the Sn atom. In it Ge11 is bonded to Si159, Ge23, Ge27 and Sn12; Sn12 is bonded to H162, Ge24, Ge28 and Ge11; Si159 is bonded to H163, Cl161, Cl160 and Ge11; H162 is bonded to Sn12.", "eV": {"r²SCAN+rVV10": -1.52, "HSE06-D3(BJ)": -1.69, "rev-vdW-DF2": -1.11, "RPBE": -0.4}, "agreement": "The slab's 3 methods with dispersion agree on the sign, and span 0.58 eV, or 38% of r²SCAN+rVV10's value. RPBE, without dispersion, has the same sign as r²SCAN+rVV10."}], "notes": ["Where two minima follow each other on the path, the saddle between them wasn't located. They can differ in conformation or in bonding."], "states": {"about": "All of these are r²SCAN+rVV10's, unless a key names another method. An atom's number is its place in the cell, and a bonded neighbour is any atom within about 1.3 times the sum of the covalent radii, which at a saddle can be a mere contact. Energies count from the surface before the step, with any arriving gas far away. An imaginary wavenumber is from DFT's curvature along a direction that the optimiser's model gave, so its size is a lower limit. Stiff vibrations are the harmonic ones above 1300 cm⁻¹, of the atoms around the reacting bonds alone. Bader's charges are left out where their basins were doubtful, and on a slab with covalent bonds between like atoms, where their signs can mislead. Löwdin's are on another scale, and are too positive by the electrons that their orbitals miss, as their mean shows. A slab's gap and edges are those of the whole thin slab at its k-points, surface states and underside included, so they aren't the material's own. Those points omit Γ, so they can overstate even the slab's gap, and serve only to compare states. Where a molecule has no bound empty level, its LUMO is a state of its box. The dipole is the whole cell's, and is positive where its positive end is on top.", "in_order": [{"state": "the surface before the step", "is": "a minimum", "bonded_neighbours_Å": {"Ge11": "Ge23 2.43, Ge27 2.43, Sn12 2.73", "Sn12": "Ge28 2.71, Ge24 2.71, Ge11 2.73"}, "loewdin_charges_e": {"Ge11": 0.16, "Sn12": 0.08, "mean of all atoms": 0.03}, "gap_eV": {"r²SCAN+rVV10": 1.05, "HSE06-D3(BJ)": 1.43}, "band_edges_from_the_vacuum_eV": {"r²SCAN+rVV10": {"highest_filled": -5.06, "lowest_empty": -4.02}, "HSE06-D3(BJ)": {"highest_filled": -5.22, "lowest_empty": -3.79}}, "dipole_e_Å": 0.17}, {"state": "the arriving gas", "is": "a molecule of SiH₂Cl₂", "lengths_Å": {"Si159–H162": 1.47}, "stiff_vibrations_per_cm": [2268, 2280], "bonded_neighbours_Å": {"Si159": "H162 1.47, H163 1.47, Cl160 2.04, Cl161 2.04", "H162": "Si159 1.47"}, "loewdin_charges_e": {"Si159": 0.97, "H162": -0.08, "mean of all atoms": 0.07}, "homo_lumo_gap_eV": {"r²SCAN+rVV10": 7.38, "HSE06-D3(BJ)": 8.03}}, {"state": "the adsorbed complex", "is": "a minimum off the path, the lowest that was found with the gas whole, which may lie at another site", "energy_eV": -0.44, "lengths_Å": {"Si159–H162": 1.47, "Cl160–Ge11": 2.99, "Si159–Ge11": 3.91}, "stiff_vibrations_per_cm": [2258, 2288], "bonded_neighbours_Å": {"Ge11": "Ge23 2.44, Ge27 2.44, Sn12 2.75", "Si159": "H162 1.47, H163 1.47, Cl161 2.03, Cl160 2.07", "Cl160": "Si159 2.07", "H162": "Si159 1.47"}, "loewdin_charges_e": {"Ge11": 0.15, "Si159": 0.93, "Cl160": -0.18, "H162": -0.07, "mean of all atoms": 0.03}, "gap_eV": {"r²SCAN+rVV10": 1.28, "HSE06-D3(BJ)": 1.67}, "dipole_e_Å": 0.24}, {"state": "the path's start", "is": "a minimum", "energy_eV": -0.36, "lengths_Å": {"Si159–Sn12": 4.37, "H162–Ge11": 2.07, "Si159–H162": 1.51}}, {"state": "saddle 1", "is": "a saddle", "energy_eV": 0.04, "lengths_Å": {"Si159–Sn12": 3.48, "H162–Ge11": 1.63, "Si159–H162": 1.91}, "angles_deg": {"H162–Si159–Sn12": 95, "Si159–H162–Ge11": 88}, "imaginary_wavenumber_per_cm": 191, "stiff_vibrations_per_cm": [1705, 2212], "bonded_neighbours_Å": {"Ge11": "H162 1.63, Ge23 2.44, Ge27 2.48, Si159 2.46, Sn12 2.97", "Sn12": "Ge28 2.70, Ge24 2.72, Ge11 2.97", "Si159": "H163 1.48, Cl160 2.04, Cl161 2.06, Ge11 2.46", "H162": "Ge11 1.63"}, "loewdin_charges_e": {"Ge11": -0.06, "Sn12": 0.15, "Si159": 0.89, "H162": 0.03, "mean of all atoms": 0.03}, "gap_eV": {"r²SCAN+rVV10": 1.38, "HSE06-D3(BJ)": 1.77}, "dipole_e_Å": 0.12, "other_bonds_since_the_reactants": "Ge11–Si159 formed"}, {"state": "intermediate 1", "is": "a minimum", "energy_eV": -0.45, "lengths_Å": {"Si159–Sn12": 3.58, "H162–Ge11": 1.55, "Si159–H162": 3.08}, "other_bonds_since_the_reactants": "Ge11–Si159 formed, and Ge11–Sn12 parted"}, {"state": "intermediate 2", "is": "a minimum", "energy_eV": -0.79, "lengths_Å": {"Si159–Sn12": 3.55, "H162–Ge11": 1.54, "Si159–H162": 3.1}, "stiff_vibrations_per_cm": [1980, 2035], "bonded_neighbours_Å": {"Ge11": "H162 1.54, Si159 2.37, Ge23 2.44, Ge27 2.45", "Sn12": "H163 2.09, Ge28 2.68, Ge24 2.68", "Si159": "H163 1.52, Cl160 2.05, Cl161 2.05, Ge11 2.37", "H162": "Ge11 1.54"}, "loewdin_charges_e": {"Ge11": 0.01, "Sn12": 0.27, "Si159": 0.86, "H162": -0.02, "mean of all atoms": 0.03}, "gap_eV": {"r²SCAN+rVV10": 1.44, "HSE06-D3(BJ)": 1.81}, "dipole_e_Å": 0.16, "other_bonds_since_the_reactants": "Ge11–Si159 and Sn12–H163 formed, and Ge11–Sn12 parted"}, {"state": "saddle 2", "is": "a saddle", "energy_eV": -0.23, "lengths_Å": {"Si159–Sn12": 2.75, "H162–Ge11": 1.54, "Si159–H162": 3.22}, "angles_deg": {"H162–Si159–Sn12": 151, "Si159–H162–Ge11": 45}, "imaginary_wavenumber_per_cm": 488, "stiff_vibrations_per_cm": [1365, 2038], "bonded_neighbours_Å": {"Ge11": "H162 1.54, Si159 2.38, Ge23 2.44, Ge27 2.44", "Sn12": "H163 1.92, Ge24 2.71, Ge28 2.81, Si159 2.75", "Si159": "H163 1.84, Cl160 2.07, Cl161 2.08, Ge11 2.38, Sn12 2.75", "H162": "Ge11 1.54"}, "loewdin_charges_e": {"Ge11": 0.03, "Sn12": 0.22, "Si159": 0.66, "H162": -0.02, "mean of all atoms": 0.03}, "gap_eV": {"r²SCAN+rVV10": 1.66, "HSE06-D3(BJ)": 2.04}, "dipole_e_Å": 0.02, "other_bonds_since_the_reactants": "Ge11–Si159 and Sn12–H163 formed, and Ge11–Sn12 and Si159–H163 parted"}, {"state": "the path's end", "is": "a minimum", "energy_eV": -0.56, "lengths_Å": {"Si159–Sn12": 2.66, "H162–Ge11": 1.54, "Si159–H162": 3.24}, "stiff_vibrations_per_cm": [1720, 2027], "bonded_neighbours_Å": {"Ge11": "H162 1.54, Si159 2.39, Ge23 2.44, Ge27 2.45", "Sn12": "H163 1.96, Si159 2.66, Ge24 2.70, Ge28 3.25", "Si159": "Cl161 2.09, Cl160 2.09, Ge11 2.39, Sn12 2.66", "H162": "Ge11 1.54"}, "loewdin_charges_e": {"Ge11": 0.04, "Sn12": 0.18, "Si159": 0.59, "H162": -0.02, "mean of all atoms": 0.03}, "gap_eV": {"r²SCAN+rVV10": 1.77, "HSE06-D3(BJ)": 2.16}, "dipole_e_Å": -0.09, "other_bonds_since_the_reactants": "Ge11–Si159, Sn12–H163 and Ge28–H163 formed, and Ge11–Sn12, Sn12–Ge28 and Si159–H163 parted"}]}, "structures": {"about": "Positions in Å of the reacting groups and the atoms that hold them, with the vacuum along +z. The slab is periodic in its plane, so two bonded atoms may be printed a cell apart. The minima and saddles are r²SCAN+rVV10's.", "the path's start": "Ge11 8.97 8.02 15.07; Sn12 11.56 8.00 16.00; Ge23 8.09 5.96 14.07; Ge24 11.91 6.06 14.14; Ge27 8.09 10.05 14.04; Ge28 11.91 9.94 14.14; Si159 7.73 7.11 17.91; Cl160 7.69 8.20 19.62; Cl161 6.01 6.07 17.65; H162 7.81 8.11 16.78; H163 8.89 6.21 17.90", "saddle 1": "Ge11 8.64 7.98 15.20; Sn12 11.50 8.04 15.99; Ge23 8.07 5.92 14.02; Ge24 11.87 6.08 14.15; Ge27 8.14 10.10 14.01; Ge28 11.90 9.95 14.13; Si159 8.46 7.47 17.60; Cl160 8.61 9.22 18.66; Cl161 6.73 6.49 18.09; H162 7.39 8.22 16.22; H163 9.54 6.55 18.03", "saddle 2": "Ge11 8.05 8.00 15.45; Sn12 12.57 8.00 15.89; Ge23 8.08 5.98 14.08; Ge24 11.95 6.03 14.13; Ge27 8.06 10.02 14.08; Ge28 11.92 10.05 14.09; Si159 9.99 8.06 16.83; Cl160 9.91 9.71 18.08; Cl161 9.95 6.38 18.05; H162 6.81 7.99 16.36; H163 10.89 8.80 15.41", "the path's end": "Ge11 8.12 7.99 15.49; Sn12 12.52 7.84 16.08; Ge23 8.07 5.99 14.10; Ge24 11.95 6.01 14.18; Ge27 8.08 10.00 14.10; Ge28 11.92 10.21 13.94; Si159 10.02 7.94 16.95; Cl160 9.81 9.65 18.14; Cl161 9.72 6.32 18.22; H162 6.84 8.02 16.35; H163 11.53 8.84 14.71"}, "notes_on_the_results": {"doubts": ["At the path's end both halves lie nearest to Ge11, for the atoms' sizes. So one hasn't wholly moved to its own site, and the way on to there wasn't calculated.", "At the path's end one of a fragment's own H atoms bridges to its site. The equation's product has no such bridge, and the way on to it wasn't calculated.", "By the path's end, Ge11–Si159, Sn12–H163 and Ge28–H163 formed, and Si159–H163 parted too. The equation doesn't show that, and the energies include it.", "The barrier counts from intermediate 2, in which a bond has already changed, and which lies 0.35 eV below the whole adsorbed gas."]}, "run_times": ["relaxations with the learned potential PET-MAD and D3(BJ) (158 atoms): 48 s on 8 vCPUs (AMD EPYC).", "r²SCAN+rVV10 relaxation in our DFT code, with the learned potential PET-MAD choosing the steps, 9 runs (158 to 163 atoms): 99 to 572 s each on 16 vCPUs (AMD EPYC, Intel Xeon).", "r²SCAN+rVV10 single point in our DFT code, with a search for lower electronic states, 15 runs (158 to 163 atoms): 179 to 1,685 s each on 16 vCPUs (AMD EPYC, AMD EPYC 9755, Intel Xeon).", "search for the step's paths with the learned potential PET-MAD and D3(BJ) (163 atoms): 8,506 s on 16 vCPUs (Intel Xeon).", "r²SCAN+rVV10 relaxation of a molecule in our DFT code, with the learned potential PET-MAD choosing the steps (5 atoms): 17 s on 8 vCPUs (AMD EPYC).", "r²SCAN+rVV10 single point of a molecule in our DFT code, with a search for lower electronic states (5 atoms): 21 s on 8 vCPUs (AMD EPYC).", "r²SCAN+rVV10 search for saddles and their ends in our DFT code, with the learned potential PET-MAD choosing the steps (163 atoms): 3,716 s on 16 vCPUs (Intel Xeon).", "rev-vdW-DF2 single point of a molecule in our DFT code, with a search for lower electronic states (5 atoms): 11 s on 8 vCPUs (AMD EPYC).", "RPBE single point of a molecule in our DFT code, with a search for lower electronic states (5 atoms): 7 s on 8 vCPUs (AMD EPYC).", "HSE06-D3(BJ) single point of a molecule in our DFT code, with a search for lower electronic states (5 atoms): 16 s on 8 vCPUs (AMD EPYC).", "rev-vdW-DF2 single point in our DFT code, with a search for lower electronic states, 2 runs (158 to 163 atoms): 276 to 657 s each on 16 vCPUs (Intel Xeon).", "RPBE single point in our DFT code, with a search for lower electronic states, 2 runs (158 to 163 atoms): 321 to 343 s each on 16 vCPUs (Intel Xeon).", "HSE06-D3(BJ) single point in our DFT code, with a search for lower electronic states, 2 runs (158 to 163 atoms): 40 to 45 s each on one H100.", "rev-vdW-DF2 single points on 5 structures in our DFT code, with a search for lower electronic states (163 atoms): 1,740 s on 16 vCPUs (AMD EPYC 9755).", "RPBE single points on 5 structures in our DFT code, with a search for lower electronic states (163 atoms): 1,059 s on 16 vCPUs (AMD EPYC).", "HSE06-D3(BJ) single points on 5 structures in our DFT code, with a search for lower electronic states (163 atoms): 206 s on one H100.", "r²SCAN+rVV10 force constants by finite differences in our DFT code, 6 runs (158 to 163 atoms): 1,089 to 3,853 s each on 16 vCPUs (AMD EPYC, Intel Xeon).", "r²SCAN+rVV10 force constants by finite differences in our DFT code (5 atoms): 58 s on 8 vCPUs (AMD EPYC).", "search for the lowest product with the learned potential PET-MAD and D3(BJ) (163 atoms): 661 s on 16 vCPUs (AMD EPYC).", "ωB97M-V single point in our DFT code, with a search for lower electronic states (163 atoms): 132 s on one H100.", "single points of a molecule or a capped cluster in HSE06-D3(BJ), ωB97M-V, r²SCAN+rVV10, in a triple-zeta basis, in our DFT code, 6 runs (28 to 33 atoms): 47 to 120 s each on 16 vCPUs (AMD EPYC, Intel Xeon, Intel Xeon 6975P-C).", "single points of a molecule or a capped cluster in HSE06-D3(BJ), ωB97M-V, r²SCAN+rVV10, in a triple-zeta basis, in our DFT code (5 atoms): 3 s on 8 vCPUs (AMD EPYC)."]}